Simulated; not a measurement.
{"material": "amorphous In₀.₆Pr₀.₄O₁.₅ on 4H-SiC", "family": "amorphous insulators on GaN and silicon carbide", "design": {"channel": "4H-SiC", "host": "In", "guest": "Pr", "share": 0.4, "nitrogen": 0}, "what": "one periodic stack of amorphous In₀.₆Pr₀.₄O₁.₅ and 4H-SiC(0001), with two interfaces", "formula": "In24Pr16C120H24O72Si120", "method": "Quenched from the melt with the learned potential PET-MAD, and partly relaxed in r²SCAN (our DFT code) with the channel's inner planes held. The barriers use this stack's line-up, HSE06 edges for the channel, and dielectric-dependent PBE0 edges for the vibrating glass. The channel is two mirrored halves, whose backs are capped with hydrogen and face each other across a gap.", "check_against_measurements": {"summary": "Barriers for holes were compared with 18 photoemission values from three groups, mostly of simple oxides on GaN. A change of insulator within one group's values was 0.63 eV off, against 1.03 eV for predicting no change, but among the metal oxides alone it was hardly better than predicting no change. Barriers for electrons failed the same check (1.6 eV off, no better than no change), and oxynitrides, the interface's own dipole and the other properties are unchecked.", "properties": {"barrier for holes": {"bar": "missed, with an error in a change of 0.63 eV, where 0.5 was allowed and predicting no change gives 1.03", "least_change_taken_as_resolved": "0.65 eV"}}, "failed": {"barrier for electrons": "an error in a change of 1.63 eV, against a bar of 0.50 and 1.60 for predicting no change"}}, "known_limit": "Against 12 measured cases on GaN and SiC, ten of this method's conduction edges were within about 0.8 eV, as often high as low. MgO's was about 3 eV too low, and that of an oxide of Al and Ti 1.5 eV too high. So a change in the barrier for electrons between insulators was no better than predicting none. Where our DFT code holds a lanthanide's 4f shell in the core, it uses pslibrary's PAW files with an added f projector. That projector was set by agreement with VASP, so a repeat in VASP isn't wholly independent.", "caveats": ["The learned potential treated Pr as La. DFT has Pr with its 4f shell in the core, so the edges leave out any 4f levels.", "By our own rule, a cell is partly crystallised if its cations' strongest Bragg peak is over half a perfect crystal's. Glassy ones have 0.15 to 0.4 of it, and some lie between.", "The hybrid's gaps of these glasses can miss those of real films by about 2 eV either way. Silica's is 9.9 eV against a measured 8.9 (Afanas'ev and Stesmans, 2000), and MgO's barriers on GaN are 2.3 eV for holes and 0.1 for electrons, against a measured 1.2 and 2.8 (Supardan and colleagues, 2019)."], "quench_ps": 13.8, "partly_crystallised": false, "strongest_bragg_peak_of_the_cations": 0.357, "barriers_ev": {"electrons": -2.061, "holes": 2.515}, "r2scan_gap_at_one_k_point_ev": 0.47, "largest_force_left_ev_angstrom": 0.622, "structure_from_learned_potential": {"lattice_angstrom": [[9.228, 5.328, 0.0], [-9.228, 5.328, 0.0], [0.0, 0.0, 46.831]], "sites_fractional": [["Si", 0.9969, 0.5009, 0.5846], ["Si", 0.1622, 0.8294, 0.5853], ["Si", 0.0029, 0.0007, 0.5865], ["Si", 0.1682, 0.3328, 0.5862], ["Si", 0.3293, 0.6636, 0.5871], ["Si", 0.3333, 0.1679, 0.5847], ["Si", 0.503, 0.5032, 0.5859], ["Si", 0.6645, 0.834, 0.5877], ["Si", 0.4965, 0.9973, 0.5854], ["Si", 0.664, 0.3315, 0.5849], ["Si", 0.8318, 0.6694, 0.584], ["Si", 0.834, 0.1652, 0.5867], ["C", 0.1652, 0.6648, 0.5715], ["C", 0.3313, 0.9992, 0.5718], ["C", 0.167, 0.1675, 0.5716], ["C", 0.3335, 0.4998, 0.5723], ["C", 0.4972, 0.8311, 0.5726], ["C", 0.5001, 0.3344, 0.5715], ["C", 0.6653, 0.6696, 0.5716], ["C", 0.8332, 0.9991, 0.5728], ["C", 0.6658, 0.165, 0.5722], ["C", 0.8298, 0.4993, 0.5713], ["C", 0.9995, 0.834, 0.5711], ["C", 0.0004, 0.3332, 0.5726], ["Si", 0.1667, 0.6664, 0.5316], ["Si", 0.333, 0.9998, 0.5317], ["Si", 0.1664, 0.1667, 0.5317], ["Si", 0.3334, 0.5001, 0.5321], ["Si", 0.4995, 0.8326, 0.5322], ["Si", 0.5, 0.3338, 0.5315], ["Si", 0.6662, 0.6677, 0.5317], ["Si", 0.8329, 0.9994, 0.5324], ["Si", 0.6666, 0.1662, 0.5319], ["Si", 0.8326, 0.4998, 0.5313], ["Si", 0.0, 0.8339, 0.5315], ["Si", 0.0004, 0.333, 0.532], ["C", 0.1667, 0.5, 0.5181], ["C", 0.3333, 0.8333, 0.5181], ["C", 0.1667, 1.0, 0.5181], ["C", 0.3333, 0.3333, 0.5181], ["C", 0.5, 0.6667, 0.5181], ["C", 0.5, 0.1667, 0.5181], ["C", 0.6667, 0.5, 0.5181], ["C", 0.8333, 0.8333, 0.5181], ["C", 0.6667, 1.0, 0.5181], ["C", 0.8333, 0.3333, 0.5181], ["C", 0.0, 0.6667, 0.5181], ["C", 0.0, 0.1667, 0.5181], ["Si", 0.1667, 0.5, 0.4776], ["Si", 0.3333, 0.8333, 0.4776], ["Si", 0.1667, 1.0, 0.4776], ["Si", 0.3333, 0.3333, 0.4776], ["Si", 0.5, 0.6667, 0.4776], ["Si", 0.5, 0.1667, 0.4776], ["Si", 0.6667, 0.5, 0.4776], ["Si", 0.8333, 0.8333, 0.4776], ["Si", 0.6667, 1.0, 0.4776], ["Si", 0.8333, 0.3333, 0.4776], ["Si", 0.0, 0.6667, 0.4776], ["Si", 0.0, 0.1667, 0.4776], ["C", 0.1667, 0.6667, 0.4642], ["C", 0.3333, 0.0, 0.4642], ["C", 0.1667, 0.1667, 0.4642], ["C", 0.3333, 0.5, 0.4642], ["C", 0.5, 0.8333, 0.4642], ["C", 0.5, 0.3333, 0.4642], ["C", 0.6667, 0.6667, 0.4642], ["C", 0.8333, 0.0, 0.4642], ["C", 0.6667, 0.1667, 0.4642], ["C", 0.8333, 0.5, 0.4642], ["C", 0.0, 0.8333, 0.4642], ["C", 0.0, 0.3333, 0.4642], ["Si", 0.1667, 0.6667, 0.4239], ["Si", 0.3333, 0.0, 0.4239], ["Si", 0.1667, 0.1667, 0.4239], ["Si", 0.3333, 0.5, 0.4239], ["Si", 0.5, 0.8333, 0.4239], ["Si", 0.5, 0.3333, 0.4239], ["Si", 0.6667, 0.6667, 0.4239], ["Si", 0.8333, 0.0, 0.4239], ["Si", 0.6667, 0.1667, 0.4239], ["Si", 0.8333, 0.5, 0.4239], ["Si", 0.0, 0.8333, 0.4239], ["Si", 0.0, 0.3333, 0.4239], ["C", 1.0, 0.5, 0.4106], ["C", 0.1667, 0.8333, 0.4106], ["C", 0.0, 0.0, 0.4106], ["C", 0.1667, 0.3333, 0.4106], ["C", 0.3333, 0.6667, 0.4106], ["C", 0.3333, 0.1667, 0.4106], ["C", 0.5, 0.5, 0.4106], ["C", 0.6667, 0.8333, 0.4106], ["C", 0.5, 1.0, 0.4106], ["C", 0.6667, 0.3333, 0.4106], ["C", 0.8333, 0.6667, 0.4106], ["C", 0.8333, 0.1667, 0.4106], ["Si", 1.0, 0.5, 0.3701], ["Si", 0.1667, 0.8333, 0.3701], ["Si", 0.0, 0.0, 0.3701], ["Si", 0.1667, 0.3333, 0.3701], ["Si", 0.3333, 0.6667, 0.3701], ["Si", 0.3333, 0.1667, 0.3701], ["Si", 0.5, 0.5, 0.3701], ["Si", 0.6667, 0.8333, 0.3701], ["Si", 0.5, 1.0, 0.3701], ["Si", 0.6667, 0.3333, 0.3701], ["Si", 0.8333, 0.6667, 0.3701], ["Si", 0.8333, 0.1667, 0.3701], ["C", 0.1667, 0.6667, 0.3566], ["C", 0.3333, 0.0, 0.3566], ["C", 0.1667, 0.1667, 0.3566], ["C", 0.3333, 0.5, 0.3566], ["C", 0.5, 0.8333, 0.3566], ["C", 0.5, 0.3333, 0.3566], ["C", 0.6667, 0.6667, 0.3566], ["C", 0.8333, 0.0, 0.3566], ["C", 0.6667, 0.1667, 0.3566], ["C", 0.8333, 0.5, 0.3566], ["C", 0.0, 0.8333, 0.3566], ["C", 0.0, 0.3333, 0.3566], ["H", 0.1667, 0.6667, 0.3338], ["H", 0.3333, 0.0, 0.3338], ["H", 0.1667, 0.1667, 0.3338], ["H", 0.3333, 0.5, 0.3338], ["H", 0.5, 0.8333, 0.3338], ["H", 0.5, 0.3333, 0.3338], ["H", 0.6667, 0.6667, 0.3338], ["H", 0.8333, 0.0, 0.3338], ["H", 0.6667, 0.1667, 0.3338], ["H", 0.8333, 0.5, 0.3338], ["H", 0.0, 0.8333, 0.3338], ["H", 0.0, 0.3333, 0.3338], ["Si", 0.0037, 0.5034, 0.0008], ["Si", 0.165, 0.833, 0.0004], ["Si", 0.0065, 0.0052, 0.0001], ["Si", 0.1691, 0.3397, 0.9982], ["Si", 0.3384, 0.6718, 0.0005], ["Si", 0.3339, 0.1676, 0.9983], ["Si", 0.5015, 0.5034, 0.9991], ["Si", 0.6721, 0.8365, 0.0003], ["Si", 0.503, 0.003, 0.999], ["Si", 0.6679, 0.3337, 0.0004], ["Si", 0.8344, 0.6669, 0.9999], ["Si", 0.836, 0.1676, 0.9992], ["C", 0.1699, 0.6686, 0.0139], ["C", 0.3345, 0.0015, 0.013], ["C", 0.1706, 0.1727, 0.0128], ["C", 0.336, 0.5032, 0.013], ["C", 0.5049, 0.8371, 0.0133], ["C", 0.5007, 0.3355, 0.0124], ["C", 0.6679, 0.6675, 0.0135], ["C", 0.8375, 0.0027, 0.0133], ["C", 0.6691, 0.168, 0.0133], ["C", 0.8352, 0.5015, 0.0135], ["C", 0.9993, 0.8344, 0.0136], ["C", 0.0019, 0.3352, 0.0133], ["Si", 0.1673, 0.6668, 0.0539], ["Si", 0.3337, 0.0004, 0.0533], ["Si", 0.1675, 0.1679, 0.0532], ["Si", 0.3337, 0.5001, 0.0534], ["Si", 0.5009, 0.8339, 0.0536], ["Si", 0.4995, 0.3334, 0.0532], ["Si", 0.6668, 0.6665, 0.0536], ["Si", 0.834, 0.0006, 0.0535], ["Si", 0.667, 0.1667, 0.0534], ["Si", 0.8336, 0.5002, 0.0537], ["Si", 0.9997, 0.8336, 0.0537], ["Si", 0.0003, 0.3333, 0.0534], ["C", 0.1667, 0.5, 0.0671], ["C", 0.3333, 0.8333, 0.0671], ["C", 0.1667, 1.0, 0.0671], ["C", 0.3333, 0.3333, 0.0671], ["C", 0.5, 0.6667, 0.0671], ["C", 0.5, 0.1667, 0.0671], ["C", 0.6667, 0.5, 0.0671], ["C", 0.8333, 0.8333, 0.0671], ["C", 0.6667, 1.0, 0.0671], ["C", 0.8333, 0.3333, 0.0671], ["C", 0.0, 0.6667, 0.0671], ["C", 0.0, 0.1667, 0.0671], ["Si", 0.1667, 0.5, 0.1075], ["Si", 0.3333, 0.8333, 0.1075], ["Si", 0.1667, 1.0, 0.1075], ["Si", 0.3333, 0.3333, 0.1075], ["Si", 0.5, 0.6667, 0.1075], ["Si", 0.5, 0.1667, 0.1075], ["Si", 0.6667, 0.5, 0.1075], ["Si", 0.8333, 0.8333, 0.1075], ["Si", 0.6667, 1.0, 0.1075], ["Si", 0.8333, 0.3333, 0.1075], ["Si", 0.0, 0.6667, 0.1075], ["Si", 0.0, 0.1667, 0.1075], ["C", 0.1667, 0.6667, 0.121], ["C", 0.3333, 0.0, 0.121], ["C", 0.1667, 0.1667, 0.121], ["C", 0.3333, 0.5, 0.121], ["C", 0.5, 0.8333, 0.121], ["C", 0.5, 0.3333, 0.121], ["C", 0.6667, 0.6667, 0.121], ["C", 0.8333, 0.0, 0.121], ["C", 0.6667, 0.1667, 0.121], ["C", 0.8333, 0.5, 0.121], ["C", 0.0, 0.8333, 0.121], ["C", 0.0, 0.3333, 0.121], ["Si", 0.1667, 0.6667, 0.1613], ["Si", 0.3333, 0.0, 0.1613], ["Si", 0.1667, 0.1667, 0.1613], ["Si", 0.3333, 0.5, 0.1613], ["Si", 0.5, 0.8333, 0.1613], ["Si", 0.5, 0.3333, 0.1613], ["Si", 0.6667, 0.6667, 0.1613], ["Si", 0.8333, 0.0, 0.1613], ["Si", 0.6667, 0.1667, 0.1613], ["Si", 0.8333, 0.5, 0.1613], ["Si", 0.0, 0.8333, 0.1613], ["Si", 0.0, 0.3333, 0.1613], ["C", 1.0, 0.5, 0.1746], ["C", 0.1667, 0.8333, 0.1746], ["C", 0.0, 0.0, 0.1746], ["C", 0.1667, 0.3333, 0.1746], ["C", 0.3333, 0.6667, 0.1746], ["C", 0.3333, 0.1667, 0.1746], ["C", 0.5, 0.5, 0.1746], ["C", 0.6667, 0.8333, 0.1746], ["C", 0.5, 1.0, 0.1746], ["C", 0.6667, 0.3333, 0.1746], ["C", 0.8333, 0.6667, 0.1746], ["C", 0.8333, 0.1667, 0.1746], ["Si", 1.0, 0.5, 0.2151], ["Si", 0.1667, 0.8333, 0.2151], ["Si", 0.0, 0.0, 0.2151], ["Si", 0.1667, 0.3333, 0.2151], ["Si", 0.3333, 0.6667, 0.2151], ["Si", 0.3333, 0.1667, 0.2151], ["Si", 0.5, 0.5, 0.2151], ["Si", 0.6667, 0.8333, 0.2151], ["Si", 0.5, 1.0, 0.2151], ["Si", 0.6667, 0.3333, 0.2151], ["Si", 0.8333, 0.6667, 0.2151], ["Si", 0.8333, 0.1667, 0.2151], ["C", 0.1667, 0.6667, 0.2285], ["C", 0.3333, 0.0, 0.2285], ["C", 0.1667, 0.1667, 0.2285], ["C", 0.3333, 0.5, 0.2285], ["C", 0.5, 0.8333, 0.2285], ["C", 0.5, 0.3333, 0.2285], ["C", 0.6667, 0.6667, 0.2285], ["C", 0.8333, 0.0, 0.2285], ["C", 0.6667, 0.1667, 0.2285], ["C", 0.8333, 0.5, 0.2285], ["C", 0.0, 0.8333, 0.2285], ["C", 0.0, 0.3333, 0.2285], ["H", 0.1667, 0.6667, 0.2514], ["H", 0.3333, 0.0, 0.2514], ["H", 0.1667, 0.1667, 0.2514], ["H", 0.3333, 0.5, 0.2514], ["H", 0.5, 0.8333, 0.2514], ["H", 0.5, 0.3333, 0.2514], ["H", 0.6667, 0.6667, 0.2514], ["H", 0.8333, 0.0, 0.2514], ["H", 0.6667, 0.1667, 0.2514], ["H", 0.8333, 0.5, 0.2514], ["H", 0.0, 0.8333, 0.2514], ["H", 0.0, 0.3333, 0.2514], ["O", 0.699, 0.1119, 0.7359], ["In", 0.8491, 0.3311, 0.9418], ["O", 0.5289, 0.4087, 0.8953], ["O", 0.6591, 0.8574, 0.7848], ["O", 0.3019, 0.0651, 0.9073], ["Pr", 0.916, 0.8068, 0.819], ["O", 0.6646, 0.3684, 0.7219], ["O", 0.1522, 0.8214, 0.9662], ["O", 0.5133, 0.5073, 0.6204], ["Pr", 0.748, 0.8671, 0.7325], ["O", 0.085, 0.0655, 0.803], ["O", 0.5188, 0.0313, 0.677], ["Pr", 0.5264, 0.4995, 0.7065], ["O", 0.2234, 0.761, 0.9121], ["In", 0.7084, 0.3268, 0.8176], ["O", 0.56, 0.8696, 0.9084], ["O", 0.2003, 0.2737, 0.8784], ["In", 0.3755, 0.7631, 0.8815], ["In", 0.5186, 0.6974, 0.9369], ["O", 0.9067, 0.9993, 0.6966], ["O", 0.7957, 0.4109, 0.8568], ["O", 0.3404, 0.4958, 0.6747], ["In", 0.0513, 0.726, 0.7034], ["O", 0.6999, 0.4678, 0.7901], ["In", 0.821, 0.5097, 0.6435], ["O", 0.654, 0.6083, 0.8388], ["O", 0.4817, 0.7424, 0.7286], ["In", 0.995, 0.509, 0.877], ["O", 0.6589, 0.8333, 0.6225], ["Pr", 0.2288, 0.569, 0.7323], ["O", 0.82, 0.9411, 0.8438], ["O", 0.1061, 0.9841, 0.8513], ["In", 0.8135, 0.5505, 0.7519], ["O", 0.0507, 0.3565, 0.7028], ["In", 0.2807, 0.7313, 0.8201], ["O", 0.8202, 0.3399, 0.6684], ["O", 0.173, 0.3549, 0.9634], ["Pr", 0.527, 0.5765, 0.791], ["O", 0.9177, 0.7846, 0.7668], ["O", 0.6824, 0.8363, 0.9652], ["O", 0.1579, 0.823, 0.6195], ["In", 0.1386, 0.8768, 0.7595], ["O", 0.8352, 0.1655, 0.6213], ["In", 0.2077, 0.2442, 0.775], ["O", 0.9368, 0.004, 0.9081], ["Pr", 0.1279, 0.1702, 0.7084], ["O", 0.6817, 0.0814, 0.8648], ["Pr", 0.3967, 0.4773, 0.8626], ["Pr", 0.5628, 0.1953, 0.8848], ["In", 0.8615, 0.8481, 0.9411], ["O", 0.3256, 0.9022, 0.8568], ["O", 0.8271, 0.6618, 0.9647], ["O", 0.1752, 0.3331, 0.6212], ["Pr", 0.0445, 0.1685, 0.8426], ["O", 0.0071, 0.5075, 0.9658], ["O", 0.4726, 0.7452, 0.8423], ["In", 0.6684, 0.1559, 0.6449], ["O", 0.9611, 0.6909, 0.8737], ["O", 0.7649, 0.4107, 0.9117], ["In", 0.3561, 0.3492, 0.6449], ["O", 0.3485, 0.6802, 0.9653], ["O", 0.8385, 0.1655, 0.9645], ["O", 0.3284, 0.1604, 0.9635], ["O", 0.3212, 0.8802, 0.7419], ["O", 0.6725, 0.3365, 0.9654], ["In", 0.7494, 0.9512, 0.8858], ["In", 0.4741, 0.8558, 0.7653], ["O", 0.5046, 0.5126, 0.9635], ["Pr", 0.2877, 0.9865, 0.652], ["O", 0.5136, 0.2361, 0.8403], ["O", 0.3386, 0.1749, 0.6195], ["O", 0.6427, 0.7328, 0.6851], ["O", 0.3194, 0.4058, 0.7425], ["O", 0.8279, 0.6714, 0.6184], ["In", 0.7332, 0.5641, 0.8758], ["O", 0.1451, 0.8092, 0.8032], ["In", 0.8585, 0.2113, 0.7678], ["O", 0.0216, 0.3983, 0.911], ["In", 0.6505, 0.4835, 0.9377], ["O", 0.018, 0.0126, 0.9652], ["O", 0.3191, 0.6542, 0.6216], ["In", 0.3237, 0.9661, 0.9433], ["O", 0.1853, 0.5751, 0.8543], ["Pr", 0.3086, 0.0593, 0.8191], ["O", 0.5047, 0.0043, 0.9644], ["O", 0.3783, 0.2471, 0.6823], ["In", 0.8362, 0.3191, 0.7119], ["In", 0.1811, 0.5643, 0.9365], ["O", 0.4927, 0.9969, 0.6203], ["O", 0.0069, 0.1598, 0.7529], ["In", 0.6423, 0.9604, 0.8248], ["Pr", 0.4631, 0.1155, 0.7192], ["O", 0.4669, 0.964, 0.8026], ["O", 0.7045, 0.6869, 0.9135], ["O", 0.9857, 0.5036, 0.6192], ["O", 0.6507, 0.616, 0.7468], ["Pr", 0.1085, 0.46, 0.6557], ["O", 0.0142, 0.0016, 0.6206], ["O", 0.9318, 0.4261, 0.7526], ["O", 0.3128, 0.3602, 0.8129], ["O", 0.2663, 0.1058, 0.7529], ["Pr", 0.8523, 0.8523, 0.6547], ["Pr", 0.4683, 0.7611, 0.6617], ["O", 0.7998, 0.1942, 0.8096], ["O", 0.2094, 0.6804, 0.6834], ["O", 0.35, 0.5743, 0.9079], ["O", 0.3237, 0.6452, 0.7831], ["Pr", 0.1738, 0.2027, 0.9267], ["In", 0.1539, 0.8819, 0.8832], ["O", 0.1593, 0.9525, 0.6938], ["O", 0.6628, 0.3281, 0.6203], ["O", 0.8699, 0.6523, 0.6762]]}, "structure_after_r2scan": {"lattice_angstrom": [[9.228, 5.328, 0.0], [-9.228, 5.328, 0.0], [0.0, 0.0, 46.831]], "sites_fractional": [["Si", 0.9981, 0.5006, 0.5841], ["Si", 0.161, 0.8267, 0.585], ["Si", 0.0039, 0.0002, 0.5867], ["Si", 0.1689, 0.3317, 0.5852], ["Si", 0.3287, 0.6616, 0.5869], ["Si", 0.3344, 0.1693, 0.5835], ["Si", 0.5039, 0.5041, 0.5855], ["Si", 0.6653, 0.8342, 0.5877], ["Si", 0.4969, 0.9963, 0.5844], ["Si", 0.6643, 0.3321, 0.5849], ["Si", 0.832, 0.6681, 0.5841], ["Si", 0.8368, 0.1663, 0.5864], ["C", 0.166, 0.6642, 0.5715], ["C", 0.3308, 0.9984, 0.5721], ["C", 0.1666, 0.1661, 0.5715], ["C", 0.3341, 0.4993, 0.5723], ["C", 0.4973, 0.8297, 0.573], ["C", 0.5013, 0.3355, 0.5715], ["C", 0.6667, 0.6702, 0.5721], ["C", 0.8341, 0.999, 0.5734], ["C", 0.6669, 0.1652, 0.5726], ["C", 0.8305, 0.4991, 0.5716], ["C", 0.999, 0.8328, 0.5715], ["C", 0.0015, 0.3335, 0.5725], ["Si", 0.1669, 0.6662, 0.5314], ["Si", 0.3325, 0.9994, 0.5315], ["Si", 0.1662, 0.1664, 0.5314], ["Si", 0.3335, 0.5001, 0.5318], ["Si", 0.4996, 0.8321, 0.5321], ["Si", 0.5005, 0.3341, 0.5312], ["Si", 0.6665, 0.6679, 0.5317], ["Si", 0.8333, 0.9993, 0.5324], ["Si", 0.667, 0.1663, 0.5318], ["Si", 0.8326, 0.4998, 0.5313], ["Si", 0.9997, 0.8335, 0.5315], ["Si", 0.0005, 0.3331, 0.5317], ["C", 0.1667, 0.5, 0.5181], ["C", 0.3333, 0.8333, 0.5181], ["C", 0.1667, 1.0, 0.5181], ["C", 0.3333, 0.3333, 0.5181], ["C", 0.5, 0.6667, 0.5181], ["C", 0.5, 0.1667, 0.5181], ["C", 0.6667, 0.5, 0.5181], ["C", 0.8333, 0.8333, 0.5181], ["C", 0.6667, 1.0, 0.5181], ["C", 0.8333, 0.3333, 0.5181], ["C", 0.0, 0.6667, 0.5181], ["C", 0.0, 0.1667, 0.5181], ["Si", 0.1667, 0.5, 0.4776], ["Si", 0.3333, 0.8333, 0.4776], ["Si", 0.1667, 1.0, 0.4776], ["Si", 0.3333, 0.3333, 0.4776], ["Si", 0.5, 0.6667, 0.4776], ["Si", 0.5, 0.1667, 0.4776], ["Si", 0.6667, 0.5, 0.4776], ["Si", 0.8333, 0.8333, 0.4776], ["Si", 0.6667, 1.0, 0.4776], ["Si", 0.8333, 0.3333, 0.4776], ["Si", 0.0, 0.6667, 0.4776], ["Si", 0.0, 0.1667, 0.4776], ["C", 0.1667, 0.6667, 0.4642], ["C", 0.3333, 0.0, 0.4642], ["C", 0.1667, 0.1667, 0.4642], ["C", 0.3333, 0.5, 0.4642], ["C", 0.5, 0.8333, 0.4642], ["C", 0.5, 0.3333, 0.4642], ["C", 0.6667, 0.6667, 0.4642], ["C", 0.8333, 0.0, 0.4642], ["C", 0.6667, 0.1667, 0.4642], ["C", 0.8333, 0.5, 0.4642], ["C", 0.0, 0.8333, 0.4642], ["C", 0.0, 0.3333, 0.4642], ["Si", 0.1667, 0.6667, 0.4239], ["Si", 0.3333, 0.0, 0.4239], ["Si", 0.1667, 0.1667, 0.4239], ["Si", 0.3333, 0.5, 0.4239], ["Si", 0.5, 0.8333, 0.4239], ["Si", 0.5, 0.3333, 0.4239], ["Si", 0.6667, 0.6667, 0.4239], ["Si", 0.8333, 0.0, 0.4239], ["Si", 0.6667, 0.1667, 0.4239], ["Si", 0.8333, 0.5, 0.4239], ["Si", 0.0, 0.8333, 0.4239], ["Si", 0.0, 0.3333, 0.4239], ["C", 1.0, 0.5, 0.4106], ["C", 0.1667, 0.8333, 0.4106], ["C", 0.0, 0.0, 0.4106], ["C", 0.1667, 0.3333, 0.4106], ["C", 0.3333, 0.6667, 0.4106], ["C", 0.3333, 0.1667, 0.4106], ["C", 0.5, 0.5, 0.4106], ["C", 0.6667, 0.8333, 0.4106], ["C", 0.5, 1.0, 0.4106], ["C", 0.6667, 0.3333, 0.4106], ["C", 0.8333, 0.6667, 0.4106], ["C", 0.8333, 0.1667, 0.4106], ["Si", 1.0, 0.5, 0.3701], ["Si", 0.1667, 0.8333, 0.3701], ["Si", 0.0, 0.0, 0.3701], ["Si", 0.1667, 0.3333, 0.3701], ["Si", 0.3333, 0.6667, 0.3701], ["Si", 0.3333, 0.1667, 0.3701], ["Si", 0.5, 0.5, 0.3701], ["Si", 0.6667, 0.8333, 0.3701], ["Si", 0.5, 1.0, 0.3701], ["Si", 0.6667, 0.3333, 0.3701], ["Si", 0.8333, 0.6667, 0.3701], ["Si", 0.8333, 0.1667, 0.3701], ["C", 0.1667, 0.6667, 0.3566], ["C", 0.3333, 0.0, 0.3566], ["C", 0.1667, 0.1667, 0.3566], ["C", 0.3333, 0.5, 0.3566], ["C", 0.5, 0.8333, 0.3566], ["C", 0.5, 0.3333, 0.3566], ["C", 0.6667, 0.6667, 0.3566], ["C", 0.8333, 0.0, 0.3566], ["C", 0.6667, 0.1667, 0.3566], ["C", 0.8333, 0.5, 0.3566], ["C", 0.0, 0.8333, 0.3566], ["C", 0.0, 0.3333, 0.3566], ["H", 0.1667, 0.6667, 0.3338], ["H", 0.3333, 0.0, 0.3338], ["H", 0.1667, 0.1667, 0.3338], ["H", 0.3333, 0.5, 0.3338], ["H", 0.5, 0.8333, 0.3338], ["H", 0.5, 0.3333, 0.3338], ["H", 0.6667, 0.6667, 0.3338], ["H", 0.8333, 0.0, 0.3338], ["H", 0.6667, 0.1667, 0.3338], ["H", 0.8333, 0.5, 0.3338], ["H", 0.0, 0.8333, 0.3338], ["H", 0.0, 0.3333, 0.3338], ["Si", 0.9998, 0.5005, 0.0008], ["Si", 0.1624, 0.8303, 0.9998], ["Si", 0.0032, 0.0021, 0.9999], ["Si", 0.1662, 0.3374, 0.9986], ["Si", 0.3352, 0.6698, 0.0001], ["Si", 0.332, 0.1708, 0.9994], ["Si", 0.499, 0.5024, 0.9998], ["Si", 0.6691, 0.8341, 0.0001], ["Si", 0.5033, 0.0018, 0.9994], ["Si", 0.6652, 0.3308, 0.0015], ["Si", 0.8313, 0.6633, 0.0003], ["Si", 0.8341, 0.1647, 0.9997], ["C", 0.1674, 0.6669, 0.0133], ["C", 0.3329, 0.0012, 0.0123], ["C", 0.1668, 0.1706, 0.0127], ["C", 0.3331, 0.5018, 0.0128], ["C", 0.5022, 0.8349, 0.0129], ["C", 0.4994, 0.3353, 0.0129], ["C", 0.6661, 0.6663, 0.0134], ["C", 0.8352, 0.9996, 0.0131], ["C", 0.6679, 0.166, 0.0137], ["C", 0.8327, 0.499, 0.0137], ["C", 0.9979, 0.8324, 0.0131], ["C", 0.9998, 0.3335, 0.0132], ["Si", 0.167, 0.6667, 0.0537], ["Si", 0.3332, 0.0003, 0.0532], ["Si", 0.1665, 0.1676, 0.0534], ["Si", 0.3331, 0.5, 0.0535], ["Si", 0.5004, 0.8336, 0.0536], ["Si", 0.4996, 0.3337, 0.0536], ["Si", 0.6665, 0.6666, 0.0537], ["Si", 0.8337, 0.9999, 0.0536], ["Si", 0.6669, 0.1663, 0.0538], ["Si", 0.8333, 0.4999, 0.054], ["Si", 0.9994, 0.8331, 0.0536], ["Si", 0.0, 0.3331, 0.0535], ["C", 0.1667, 0.5, 0.0671], ["C", 0.3333, 0.8333, 0.0671], ["C", 0.1667, 1.0, 0.0671], ["C", 0.3333, 0.3333, 0.0671], ["C", 0.5, 0.6667, 0.0671], ["C", 0.5, 0.1667, 0.0671], ["C", 0.6667, 0.5, 0.0671], ["C", 0.8333, 0.8333, 0.0671], ["C", 0.6667, 1.0, 0.0671], ["C", 0.8333, 0.3333, 0.0671], ["C", 0.0, 0.6667, 0.0671], ["C", 0.0, 0.1667, 0.0671], ["Si", 0.1667, 0.5, 0.1075], ["Si", 0.3333, 0.8333, 0.1075], ["Si", 0.1667, 1.0, 0.1075], ["Si", 0.3333, 0.3333, 0.1075], ["Si", 0.5, 0.6667, 0.1075], ["Si", 0.5, 0.1667, 0.1075], ["Si", 0.6667, 0.5, 0.1075], ["Si", 0.8333, 0.8333, 0.1075], ["Si", 0.6667, 1.0, 0.1075], ["Si", 0.8333, 0.3333, 0.1075], ["Si", 0.0, 0.6667, 0.1075], ["Si", 0.0, 0.1667, 0.1075], ["C", 0.1667, 0.6667, 0.121], ["C", 0.3333, 0.0, 0.121], ["C", 0.1667, 0.1667, 0.121], ["C", 0.3333, 0.5, 0.121], ["C", 0.5, 0.8333, 0.121], ["C", 0.5, 0.3333, 0.121], ["C", 0.6667, 0.6667, 0.121], ["C", 0.8333, 0.0, 0.121], ["C", 0.6667, 0.1667, 0.121], ["C", 0.8333, 0.5, 0.121], ["C", 0.0, 0.8333, 0.121], ["C", 0.0, 0.3333, 0.121], ["Si", 0.1667, 0.6667, 0.1613], ["Si", 0.3333, 0.0, 0.1613], ["Si", 0.1667, 0.1667, 0.1613], ["Si", 0.3333, 0.5, 0.1613], ["Si", 0.5, 0.8333, 0.1613], ["Si", 0.5, 0.3333, 0.1613], ["Si", 0.6667, 0.6667, 0.1613], ["Si", 0.8333, 0.0, 0.1613], ["Si", 0.6667, 0.1667, 0.1613], ["Si", 0.8333, 0.5, 0.1613], ["Si", 0.0, 0.8333, 0.1613], ["Si", 0.0, 0.3333, 0.1613], ["C", 1.0, 0.5, 0.1746], ["C", 0.1667, 0.8333, 0.1746], ["C", 0.0, 0.0, 0.1746], ["C", 0.1667, 0.3333, 0.1746], ["C", 0.3333, 0.6667, 0.1746], ["C", 0.3333, 0.1667, 0.1746], ["C", 0.5, 0.5, 0.1746], ["C", 0.6667, 0.8333, 0.1746], ["C", 0.5, 1.0, 0.1746], ["C", 0.6667, 0.3333, 0.1746], ["C", 0.8333, 0.6667, 0.1746], ["C", 0.8333, 0.1667, 0.1746], ["Si", 1.0, 0.5, 0.2151], ["Si", 0.1667, 0.8333, 0.2151], ["Si", 0.0, 0.0, 0.2151], ["Si", 0.1667, 0.3333, 0.2151], ["Si", 0.3333, 0.6667, 0.2151], ["Si", 0.3333, 0.1667, 0.2151], ["Si", 0.5, 0.5, 0.2151], ["Si", 0.6667, 0.8333, 0.2151], ["Si", 0.5, 1.0, 0.2151], ["Si", 0.6667, 0.3333, 0.2151], ["Si", 0.8333, 0.6667, 0.2151], ["Si", 0.8333, 0.1667, 0.2151], ["C", 0.1667, 0.6667, 0.2285], ["C", 0.3333, 0.0, 0.2285], ["C", 0.1667, 0.1667, 0.2285], ["C", 0.3333, 0.5, 0.2285], ["C", 0.5, 0.8333, 0.2285], ["C", 0.5, 0.3333, 0.2285], ["C", 0.6667, 0.6667, 0.2285], ["C", 0.8333, 0.0, 0.2285], ["C", 0.6667, 0.1667, 0.2285], ["C", 0.8333, 0.5, 0.2285], ["C", 0.0, 0.8333, 0.2285], ["C", 0.0, 0.3333, 0.2285], ["H", 0.1667, 0.6667, 0.2514], ["H", 0.3333, 0.0, 0.2514], ["H", 0.1667, 0.1667, 0.2514], ["H", 0.3333, 0.5, 0.2514], ["H", 0.5, 0.8333, 0.2514], ["H", 0.5, 0.3333, 0.2514], ["H", 0.6667, 0.6667, 0.2514], ["H", 0.8333, 0.0, 0.2514], ["H", 0.6667, 0.1667, 0.2514], ["H", 0.8333, 0.5, 0.2514], ["H", 0.0, 0.8333, 0.2514], ["H", 0.0, 0.3333, 0.2514], ["O", 0.6966, 0.1, 0.734], ["In", 0.8375, 0.3193, 0.9429], ["O", 0.5074, 0.3794, 0.894], ["O", 0.6394, 0.8304, 0.7829], ["O", 0.284, 0.0494, 0.9091], ["Pr", 0.9033, 0.7619, 0.826], ["O", 0.6548, 0.354, 0.7211], ["O", 0.1538, 0.823, 0.965], ["O", 0.5161, 0.5137, 0.6205], ["Pr", 0.7396, 0.8394, 0.7307], ["O", 0.0972, 0.0164, 0.7982], ["O", 0.5155, 0.0182, 0.6753], ["Pr", 0.5125, 0.4815, 0.707], ["O", 0.1665, 0.6911, 0.9057], ["In", 0.7128, 0.3173, 0.8193], ["O", 0.5467, 0.849, 0.9057], ["O", 0.1758, 0.2488, 0.8772], ["In", 0.3575, 0.7376, 0.8801], ["In", 0.5101, 0.6891, 0.9371], ["O", 0.9121, 0.9741, 0.6971], ["O", 0.7933, 0.3919, 0.8588], ["O", 0.3319, 0.4831, 0.6754], ["In", 0.0941, 0.7535, 0.7017], ["O", 0.7299, 0.4841, 0.7946], ["In", 0.8303, 0.5126, 0.6435], ["O", 0.6429, 0.5898, 0.8406], ["O", 0.471, 0.7328, 0.7248], ["In", 0.9943, 0.5007, 0.8799], ["O", 0.6609, 0.8349, 0.6234], ["Pr", 0.214, 0.5343, 0.7288], ["O", 0.813, 0.9217, 0.8411], ["O", 0.097, 0.9605, 0.8521], ["In", 0.7886, 0.5201, 0.7523], ["O", 0.0376, 0.324, 0.7005], ["In", 0.2575, 0.6802, 0.8165], ["O", 0.8202, 0.3377, 0.6673], ["O", 0.168, 0.3493, 0.9632], ["Pr", 0.5219, 0.5694, 0.7945], ["O", 0.9201, 0.7524, 0.7519], ["O", 0.6764, 0.8311, 0.9647], ["O", 0.1528, 0.8142, 0.6194], ["In", 0.1296, 0.88, 0.7653], ["O", 0.8446, 0.1731, 0.6215], ["In", 0.2125, 0.2253, 0.7742], ["O", 0.9222, 0.9811, 0.9074], ["Pr", 0.1308, 0.1587, 0.7079], ["O", 0.6652, 0.0558, 0.8612], ["Pr", 0.3777, 0.4526, 0.8646], ["Pr", 0.5471, 0.1712, 0.8837], ["In", 0.8513, 0.8329, 0.9419], ["O", 0.3305, 0.9051, 0.8623], ["O", 0.8217, 0.6515, 0.9649], ["O", 0.1757, 0.3283, 0.6207], ["Pr", 0.0457, 0.139, 0.8391], ["O", 0.9977, 0.501, 0.9655], ["O", 0.4535, 0.716, 0.8392], ["In", 0.6689, 0.1535, 0.6426], ["O", 0.9424, 0.6792, 0.8709], ["O", 0.7465, 0.3921, 0.9124], ["In", 0.3603, 0.3509, 0.6434], ["O", 0.3409, 0.6756, 0.9644], ["O", 0.836, 0.1572, 0.9649], ["O", 0.3268, 0.1746, 0.964], ["O", 0.2496, 0.8138, 0.7394], ["O", 0.6637, 0.3256, 0.9663], ["In", 0.7403, 0.9344, 0.8838], ["In", 0.4483, 0.8234, 0.7617], ["O", 0.4978, 0.5088, 0.9639], ["Pr", 0.2984, 0.9919, 0.6468], ["O", 0.5095, 0.2184, 0.838], ["O", 0.3428, 0.1795, 0.6188], ["O", 0.6431, 0.7101, 0.6855], ["O", 0.3051, 0.3774, 0.7394], ["O", 0.8278, 0.6692, 0.6193], ["In", 0.717, 0.5363, 0.8783], ["O", 0.1223, 0.7661, 0.805], ["In", 0.8579, 0.2044, 0.7652], ["O", 0.0059, 0.3684, 0.9122], ["In", 0.6372, 0.4684, 0.9397], ["O", 0.0123, 0.0052, 0.9645], ["O", 0.3158, 0.6478, 0.622], ["In", 0.3296, 0.9924, 0.9479], ["O", 0.1708, 0.5481, 0.8527], ["Pr", 0.3039, 0.0197, 0.8227], ["O", 0.5084, 0.0045, 0.9644], ["O", 0.3847, 0.2467, 0.6819], ["In", 0.8262, 0.2967, 0.7092], ["In", 0.1704, 0.5354, 0.938], ["O", 0.4919, 0.9937, 0.6198], ["O", 0.0104, 0.1513, 0.7542], ["In", 0.6301, 0.9376, 0.822], ["Pr", 0.4527, 0.1063, 0.7153], ["O", 0.4396, 0.9242, 0.7992], ["O", 0.692, 0.6655, 0.9139], ["O", 0.9888, 0.5025, 0.6191], ["O", 0.6289, 0.5887, 0.7499], ["Pr", 0.0982, 0.4376, 0.6531], ["O", 0.0163, 0.0001, 0.6213], ["O", 0.9312, 0.4235, 0.7474], ["O", 0.2902, 0.3344, 0.8133], ["O", 0.2771, 0.097, 0.7504], ["Pr", 0.8504, 0.844, 0.6533], ["Pr", 0.4676, 0.748, 0.6603], ["O", 0.786, 0.1759, 0.8062], ["O", 0.1983, 0.6499, 0.6851], ["O", 0.3412, 0.5563, 0.9074], ["O", 0.3119, 0.6088, 0.7796], ["Pr", 0.1481, 0.1862, 0.9272], ["In", 0.1387, 0.8621, 0.8866], ["O", 0.1981, 0.9698, 0.6931], ["O", 0.6631, 0.3301, 0.6208], ["O", 0.9021, 0.6588, 0.6787]]}, "definitions": "The barrier for holes is the channel's valence edge less the insulator's, and that for electrons is the insulator's conduction edge less the channel's. By our own rule, the glass's valence edge passes over one filled level for every 20 anions, which in oxides usually puts it 0.2 to 0.7 eV under the highest, and with nitrogen can put it further. Its conduction edge passes over up to as many empty levels that are spread over fewer than ten atoms.", "run_times": ["r²SCAN and HSE06 on the channel's crystal in our DFT code (8 atoms): 8 s on 16 vCPUs (Intel Xeon).", "melt, quench and vibrations of the glass with PET-MAD, 6 runs (105 atoms): 1,706 to 2,085 s each on 4 vCPUs (AMD EPYC).", "r²SCAN relaxation of the glass in our DFT code, 6 runs (105 atoms): 216 to 1,090 s each on 16 vCPUs (AMD EPYC, Intel Xeon).", "levels of the glass in our DFT code, once with HSE06 and twice with dielectric-dependent PBE0, 6 runs (105 atoms): 277 to 607 s each on 16 vCPUs (AMD EPYC, Intel Xeon).", "melt and quench of the insulator on the channel with PET-MAD, 10 runs (280 atoms): 683 to 3,486 s each on 16 vCPUs (AMD EPYC, Intel Xeon).", "r²SCAN relaxation of the stack in our DFT code, 10 runs (376 atoms): 367 to 874 s each on 16 vCPUs (AMD EPYC, Intel Xeon)."]}